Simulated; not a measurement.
{"formula": "PbFeCl5", "space_group": "C2/c", "property": "refractive index and optical absorption", "method": {"name": "r²SCAN+U+rVV10 by independent particles, moved to HSE06's gap, without excitons, local fields, phonons or spin–orbit coupling", "program": "dft", "known_error": "We have no test on magnets, and in our tests on 54 other crystals with direct gaps over 1.2 eV, it missed the refractive index measured below the gap by 3% on average."}, "notes": ["In a magnet one shift for all transitions is crude, and those within an ion's own shell, which colour many such crystals, are missing. If p, d or f levels of Pb form a band edge, spin–orbit coupling mixes them, which can brighten a weak or forbidden transition, though not one that parity forbids, and can shrink the spread between polarisations.", "The onsets share the error of HSE06's gap. In our tests on 44 magnetic insulators of 3d metals, HSE06 missed the measured gap, mostly an edge of absorption, by 0.7 eV on average, and was usually too wide.", "Coordinates of k are in the reciprocal axes of the conventional cell.", "The remaining notes are on the crystal's structure and ground state.", "In our tests on five chlorides and bromides, the gap in r²SCAN with a U was up to 1.5 eV too narrow.", "r²SCAN+U+rVV10 can choose the wrong magnetic order, or give one to a crystal that really has none."], "caution": "Some of these results are doubtful; see the notes after them.", "values": {"refractive_index_at_long_wavelengths": 1.92, "electronic_permittivity": 3.69, "refractive_index_at_589_nm": 2.09, "refractive_index_at_589_nm_by_polarisation": {"along b": 2.0, "at 6° from c": 2.11, "nearly perpendicular to the bc plane": 2.15}, "birefringence_at_long_wavelengths": 0.104, "birefringence_at_589_nm": 0.152, "abbe_number": null, "onset_of_direct_absorption_at_1_per_μm_eV": 1.99, "onset_above_band_gap_eV": 0.06, "onset_of_direct_absorption_at_10_per_μm_eV": 3.61, "direct_absorption_at_589_nm_per_μm": 2.9, "efficiency_of_an_ideal_solar_cell_0.5_μm_thick_by_direct_absorption_percent": 21.5}, "structure": {"cell": {"a": 10.46, "b": 9.281, "c": 10.541, "beta": 119.45}, "sites": [["Pb", "4a", 0, 0, 0], ["Fe", "4e", 0, 0.4323, 0.25], ["Cl", "4e", 0, 0.9125, 0.25], ["Cl", "8f", 0.0395, 0.3038, 0.4432], ["Cl", "8f", 0.1912, 0.4241, 0.8188]], "relaxed_in": "r²SCAN+U+rVV10 (U = 2.5 eV on Fe)", "starting_structure": "a calculated one from the Alexandria database"}, "ground_state": {"method": "r²SCAN+U+rVV10", "program": "dft", "energy_above_hull_meV_per_atom": 111, "magnetic_order": "antiferromagnetic"}, "notes_on_the_results": {"notes": ["Every transition is moved up by 0.60 eV, which makes the least direct gap 1.96 eV, as in HSE06. The band gap in HSE06 is 1.93 eV, and without phonons nothing is absorbed between the two.", "The transition across r²SCAN+U+rVV10's least direct gap, at a point near k = (0, 0.37, 0), is weak: its Kane energy 2|p|²/m is 0.07 eV, as a mean over polarisations. The first transition at that point whose mean Kane energy is 1 eV or more lies 2.52 eV higher.", "Some polarisation reaches 1 per μm at 1.96 eV, and at 2.47 eV all of them do, a spread of 0.51 eV. The first polarisation lies at 15° from a and the last along b, 90° apart.", "Up to 9 eV, the mean ε₂, smoothed by 0.1 eV, has 6 peaks, of which the lowest in energy and the most prominent are 0.56 at 2.2 eV, 2.7 at 3.9 eV, 2.8 at 4.8 eV and 4.6 at 6.6 eV.", "Light of 589 nm lies above the direct gap, so the index there is the real part of a complex one, which we haven't tested and which can change fast with the wavelength. The mean index rises by 0.0023 from 656 to 486 nm, for an Abbe number of 472.5, which doesn't count, since the crystal absorbs at or near those wavelengths.", "Sunlight (AM1.5G) offers 16.2 mA/cm² above the band gap of 1.93 eV, of which a film 500 nm thick on a mirror, with no reflection at its front, absorbs 14.3. With only the radiative loss of a perfect absorber with that gap, a film's efficiency would be 21.5%."]}, "run_times": {"this_property": ["HSE06 single point with band energies (14 atoms, 18 k-points, bands at 6 k-points, spin-polarised): 1.8 min on 16 vCPUs (Intel Xeon).", "r²SCAN+U+rVV10 single point with independent-particle optics (14 atoms, 98 k-points, 153 bands, k·p interpolation between the k-points, spin-polarised): 2.5 min on 16 vCPUs (Intel Xeon).", "r²SCAN+U+rVV10 single point with independent-particle optics (14 atoms, 98 k-points, 1 k-point for the optics, 33 empty bands, spin-polarised): 1.8 min on 16 vCPUs (Intel Xeon).", "Together these used 97 vCPU-minutes."]}}